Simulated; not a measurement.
{"formula": "MnWO4", "space_group": "I-4m2", "property": "plasma frequency and Fermi velocity", "method": {"name": "r²SCAN+U (U = 1.7 eV on Mn and 3 eV on W)", "program": "The DFT code and BoltzTraP2 26.3.1", "known_error": "In our tests on 28 metals, its plasma frequencies missed the measured ones by 13% in the median and were mostly too high, most of all in the magnets Fe and FeSn, at 1.7 and 2.6 times the measured."}, "notes": ["BoltzTraP2 interpolated the bands from 538 irreducible k-points. The sums over the Fermi surface are at 300 K, without spin–orbit coupling. The plasma frequency is Drude's, unscreened. All electrons are taken to have one mean free path λ, which isn't calculated. Correlations that make electrons heavier are left out.", "These figures depend on the U, and this method can leave a real Mott insulator metallic.", "These are the figures of the magnetic order that is given, and can change much with that order.", "The remaining notes are on the crystal's structure and ground state.", "r²SCAN+U can choose the wrong magnetic order, or give one to a crystal that really has none."], "caution": "Some of these results are doubtful; see the notes after them.", "structure": {"cell": {"a": 3.816, "c": 11.004}, "sites": [["Mn", "2a", 0, 0, 0], ["W", "2c", 0, 0.5, 0.25], ["O", "4e", 0, 0, 0.2393], ["O", "4f", 0, 0.5, 0.0778]], "relaxed_in": "r²SCAN+U (U = 1.7 eV on Mn and 3 eV on W)", "starting_structure": "a calculated one from the Alexandria database"}, "values": {"plasma_frequency_eV": 0.48, "rms_fermi_velocity_1e5_m_per_s": 1.81, "resistivity_times_mean_free_path_1e-16_ohm_m2": 461, "lowest_plasma_frequency_eV": 0.22, "highest_plasma_frequency_eV": 0.56, "resistivity_times_mean_free_path_along_best_axis_1e-16_ohm_m2": 356, "resistivity_times_mean_free_path_along_worst_axis_1e-16_ohm_m2": null}, "ground_state": {"method": "r²SCAN+U", "program": "dft", "energy_above_hull_meV_per_atom": 123, "magnetic_order": "antiferromagnetic"}, "notes_on_the_results": {"notes": ["The plasma frequency is 0.56 eV in the ab plane and 0.22 along c, with a root mean square of 0.48. On their own k-mesh, these sums have 0.036 states per eV and atom at the Fermi level.", "The resistivity times λ is 356 × 10⁻¹⁶ Ω m² in the ab plane and 1100 along c, with a harmonic mean of 461. A product of over 999 isn't given as a value, since it is only rough, and the k-mesh's noise can make it far too low.", "In this method it has few carriers, whose number rests on a slight overlap of the bands, so these figures are only rough.", "The remaining notes are on the crystal's structure and ground state.", "The crystal lies 123 meV per atom above another structure of this formula, a measured one (COD 9013908) in space group P2/c.", "The crystal comes out as a metal with its U, which suits insulators: a U favours moments, and an order of charges or orbitals that would open a gap can be missed."]}, "run_times": {"this_property": ["r²SCAN+U single point with band energies, 5 runs (12 atoms, 600 k-points, spin-polarised): from 26 s (bands at 83 k-points) to 75 s (bands at 320 k-points) on 16 vCPUs (Intel Xeon), summing to 4.0 min.", "BoltzTraP2, band interpolation and Boltzmann transport, 3 runs (12 atoms, 4 bands): from 3 s (83 irreducible k-points) to 5 s (538 irreducible k-points) on 4 vCPUs (AMD EPYC), summing to 11 s.", "Together these used 64 vCPU-minutes."]}}